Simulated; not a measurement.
{"formula": "Nb4BSe5", "space_group": "C2/m", "property": "optical response and colour of a metal", "method": {"name": "r²SCAN", "program": "dft", "known_error": "In our tests on 21 metals, its reflectance near 633 nm missed the measured one by 4 percentage points in the median, but by 19 to 28 in copper, TiN and AuAl₂, and in an earlier test by 38 in VN."}, "notes": ["The spectrum is that of independent particles, without local fields or spin–orbit coupling. The free electrons' damping isn't calculated, but taken as 0.1 eV. The transitions between bands are smeared by 0.1 eV, and their lifetimes, which would smooth peaks and dips, are left out.", "A reflectance is a flat surface's at normal incidence, and the colour is that of its mirror reflection in daylight. They and ε are means over polarisations. The film is free-standing and has that mean ε, and the sunlight is AM1.5G. The sphere is far smaller than the wavelength, and a value for a range is a mean over photon energy.", "The lowest plasmon is taken as the first energy at which ε₁ rises through zero with an ε₂ under 2, or under 5 if that zero is sharp. The strongest peak of energy loss can lie far higher. Over 8 eV ε₁ often grazes zero, so the plasmon can be many eV wide, and another zero could have counted. Its energy hasn't been tested against measurement."], "structure": {"cell": {"a": 16.023, "b": 3.481, "c": 7.26, "beta": 102.91}, "sites": [["Nb", "4i", 0.1391, 0, 0.0711], ["Nb", "4i", 0.4986, 0, 0.2081], ["B", "2a", 0, 0, 0], ["Se", "2c", 0, 0, 0.5], ["Se", "4i", 0.3291, 0, 0.1705], ["Se", "4i", 0.3376, 0, 0.6617]], "relaxed_in": "r²SCAN", "starting_structure": "a calculated one from the Alexandria database"}, "values": {"unscreened_plasma_energy_of_free_electrons_eV": 2.19, "least_unscreened_plasma_energy_over_polarisations_eV": 0.82, "polarisation_of_plasmon_and_onset": "in the direction in which the crystal conducts best", "lowest_plasmon_eV": 20.98, "interband_onset_eV": null, "reflectance_percent": {"450 nm": 38, "550 nm": 44, "633 nm": 51, "650 nm": 52}, "permittivity_at_633_nm": {"ε1": 3.1, "ε2": 18}, "interband_ε2": {"0.5 eV": 14, "0.75 eV": 7.6, "1 eV": 8.7, "1.25 eV": 14, "1.5 eV": 18, "2 eV": 17, "3 eV": 11, "5 eV": 11}, "colour_CIELAB": {"L*": 73, "a*": 4, "b*": 8, "C*": 9}, "sunlight_absorbed_by_an_opaque_piece_percent": 55, "daylight_through_a_10_nm_film_percent": 33, "width_of_hyperbolic_range_eV": 0.04, "absorption_of_a_small_sphere_in_water_um2_per_um3": {"400 to 700 nm": 15, "700 to 1350 nm": 3.4}, "mean_interband_ε2_from_800_to_2500_nm": 12}, "ground_state": {"method": "r²SCAN", "program": "dft", "energy_above_hull_meV_per_atom": 33, "magnetic_order": "none"}, "notes_on_the_results": {"notes": ["The free electrons' plasma energy is 2.19 eV (3.4 along b, 1.5 at 3° from c and 0.8 nearly perpendicular to the bc plane). The plasmon is given for light polarised in the direction in which the crystal conducts best. That polarisation's ε₁ first rises through zero at 0.89 eV, but with an ε₂ of 12 that is too damped to count as a plasmon. The lowest zero that is sharp, or has little loss, is the plasmon at 20.98 eV.", "Up to 8 eV, the mean ε₂ of the transitions between bands has local peaks of 25 at 1.8 eV and 13 at 4.5 eV. For light polarised in the direction in which the crystal conducts best, the ε₂ of the transitions between bands is already over 1 at 0.3 eV, the lowest energy that is looked at, so no onset is given. A clear window, in which it stays under 1 just above the plasmon, is looked for only where the plasmon lies under 5 eV.", "At 633 nm, by axis, ε is −1.4 + 25i along c, −0.97 + 17i along b and 12 + 14i perpendicular to the bc plane. Depending on the polarisation, the reflectance runs from 42 to 58%, a contrast of 16 points.", "The absorption of a small sphere of it in water has no strong, clear peak between 0.5 and 5 eV, but rises to 46 μm² per μm³ by 5 eV. The sphere's plasmon needs ε₁ near −3.5 and a small ε₂.", "From 4.40 eV to 5.33 eV, ε₁ is negative for one polarisation and positive for another, and that is the widest of several such stretches. But to count as hyperbolic it has to be larger in size than ε₂ in both, and no such range is 0.05 eV wide. Within that stretch it comes nearest at 4.86 eV, where ε is −3.6 + 9.4i nearly perpendicular to the bc plane and 4.6 + 12i at 5° from c."]}, "run_times": {"this_property": ["r²SCAN single point with independent-particle optics (10 atoms, 360 k-points, 180-point k-mesh for the optics, 147 bands, k·p interpolation between the k-points): 44 s on 16 vCPUs (AMD EPYC)."]}}